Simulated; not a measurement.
{"formula": "SrBi2Nb2O9", "space_group": "Cmc2_1", "property": "the gap in a hybrid that is tuned to an exact condition in this crystal", "method": {"name": "an optimally tuned hybrid, starting from the crystal as relaxed in r²SCAN", "program": "Our DFT code; Quantum ESPRESSO 7.5 and the patched development version 8.0dev_s227 for the tuning; Wannier90 4.0.3", "run_in": "an optimally tuned hybrid with spin–orbit coupling", "in_general": "It is a PBE-based variant of Wing et al.'s hybrid (arXiv:2012.03278). Exact exchange has a share 1/ε∞ at long range. At short range it is tuned until removing an electron from a valence Wannier function costs its level's depth. Elements beyond Ni bring spin–orbit coupling. On 16 simple solids' measured cells, ours missed measured gaps by 0.13 eV on average, 0.4 at worst, allowing for omitted zero-point motion. Quantum ESPRESSO gives the energies, Wannier90 the function, pydefect the images' term and our DFT code the bands. Our own scripts find the share and the function's level and spread, and take spin–orbit coupling and off-mesh edges from a simpler hybrid.", "caveats": ["With r²SCAN's permittivity in place of a hybrid's, this version's gaps lay 0.1 eV under the published method's on average in 16 solids, and 0.3 eV under at most."]}, "notes": ["The crystal as relaxed in r²SCAN was calculated, with no atom moved, in a hybrid based on PBE whose share of exact exchange changes smoothly with the distance between electrons, from one value to another, and is half-way at 1.3 Å. That distance, set by a range parameter of 0.2 per bohr, is held fixed. Quantum ESPRESSO and Wannier90 tuned the share, and our DFT code gave the bands.", "The share at short range was tuned on a Wannier function of the topmost isolated valence bands (27 per formula unit), the one whose mean level was highest in a first trial. Its centre is at O, and its spread is 1.30 Å².", "None of the solids behind this hybrid's stated error has an element beyond Ba, so its error here may be larger."], "values": {"band_gap_by_the_optimally_tuned_hybrid_in_eV": 4.05, "excess_of_the_least_direct_gap_over_the_band_gap_by_the_optimally_tuned_hybrid_in_eV": 0, "tuned_share_of_exact_exchange_at_short_range_in_%": 23.3, "spread_of_the_Wannier_function_that_it's_tuned_on_in_Å²": 1.3}, "structure": {"cell": {"a": 24.981, "b": 5.573, "c": 5.591}, "sites": [["Sr", "4a", 0, 0.25, 0], ["Bi", "8b", 0.1998, 0.2188, 0.078], ["Nb", "8b", 0.0835, 0.2504, 0.4966], ["O", "4a", 0, 0.297, 0.4636], ["O", "8b", 0.0675, 0.0188, 0.7378], ["O", "8b", 0.0847, 0.4754, 0.1987], ["O", "8b", 0.1567, 0.1833, 0.4613], ["O", "8b", 0.2501, 0.479, 0.2829]], "relaxed_in": "r²SCAN", "starting_structure": "a calculated one from the Materials Project"}, "notes_on_the_results": {"notes": ["At long range the share is 18.4%, the inverse of the electronic permittivity, which by perturbation theory in r²SCAN is 5.43, the mean of the principal values 5.39, 5.41 and 5.51.", "In exact theory, taking an electron out of the highest filled level costs just that level's depth. A solid's bands are too spread out to show whether a hybrid obeys this, so it is asked of the function. In a cell of 112 atoms, with 0.33 eV added for the hole's periodic images, taking the electron out cost 0.01 eV more than the depth at a share of 23%, and 0.15 eV less than the depth at a share of 27%. A straight line through those gives the tuned share, 23.3%. An error of a tenth in the images' term would move that by 0.8 points.", "Band gap in the tuned hybrid, with spin–orbit coupling: 4.05 eV, direct, at the zone-boundary point k = (1, 0, 0). Without the coupling the band gap is 4.02 eV. The change that the coupling makes was found on a coarser k-mesh. Here k is in the reciprocal axes of the conventional cell."]}, "run_times": {"this_calculation": ["Our DFT code, r²SCAN DFPT permittivity and Born charges with their ground state (28 atoms, 48 k-points, further k-points of its own for the field's response): 33 s on 16 vCPUs (AMD EPYC).", "pydefect, image-charge correction: 2 s on 4 vCPUs (AMD EPYC).", "Our DFT code, PBE-based global hybrid single point with band energies, 2 runs (28 atoms): 98 s (15 k-points, bands at 5 k-points) and 4.0 min (36 k-points, bands at 3 k-points) on 16 vCPUs (AMD EPYC).", "Our DFT code, range-separated hybrid single point, 2 runs (28 atoms): 2.0 min (36 k-points) and 2.2 min (15 k-points) on 16 vCPUs.", "Our DFT code, r²SCAN+SOC single point with band energies (28 atoms, 20 k-points, with a search for the band edges over many further k-points): 32 s on 16 vCPUs (AMD EPYC).", "Our DFT code, PBE-based global hybrid+SOC single point with band energies (28 atoms, 15 k-points, bands at 2 k-points): 17 min on 8 vCPUs (AMD EPYC)."]}}